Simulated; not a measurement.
{"step": "CoH(PF3)4* + H* → Co(PF3)4* + H2*", "face": "CoAl(110)", "about": "Part of a network of reactions for the thermal atomic layer deposition of CoAl on itself. The slab was cut from the crystal at rev-vdW-DF2's lattice (a = 2.839 Å), and is 6.2 Å thick, with its lowest 50% of atoms held and Al and Co outermost. It's the face that NiAl and RhAl have lowest in rev-vdW-DF2, and its surface energy is 5% above that of CoAl's own lowest, (210), at the middle of the film's range of chemical potentials. In rev-vdW-DF2's tests of this slab with Cl, CO and an adatom, a finer k-mesh than the energies' moved an energy of adsorption by up to 0.02 eV (0.8%), a wider cell (where the site was the same) by 0.006 eV (0.3%), and more held layers by 0.04 eV (1.9%), where the percentages are of those energies' mean size. The clean slab has no moment in rev-vdW-DF2, but r²SCAN+rVV10 has a magnetic state that is 41 meV an atom lower, which isn't used.", "method": "Plane-wave PAW DFT in our DFT code. rev-vdW-DF2 made the structures and vibrations, from starts that learned potentials proposed, and r²SCAN+rVV10, optB88-vdW and RPBE are single points on those structures. optB88-vdW is close kin to rev-vdW-DF2, so their agreement shows little, and RPBE has no dispersion, so it binds large fragments too weakly. A star marks what is adsorbed. Each fragment is alone in its cell on a clean face, where a film that grows is crowded and rough. Energies are electronic, with no zero-point energy unless they say so. The slab is Al56Co56, with its lowest 56 atoms held, in a cell of 1.60 nm² by 27.5 Å, with a dipole correction. Its k-mesh is 2×2 shifted for structures and 2×2 shifted for energies, which are extrapolated from a Gaussian smearing of 0.2 eV. Each energy had a search for lower electronic states. rev-vdW-DF2's also tested for a magnet, and the other methods have spin only where it found one. Wavenumbers are with the slab held still, so by the reduced mass the stretch of a bond to one of its atoms is too low, by up to about half where that atom is much the lighter. Reactants and products are each at their lowest found, and apart, from runs that aren't among those timed here. For a metal complex that any cycle doses, a whole silane, H2, O2, O3 and N2O, that is only among the forms in which it lands from the gas. Atoms count as bonded within 1.22 times the sum of their covalent radii plus 0.1 Å, and hollows of different stacking aren't told apart.", "search": "The learned potential PET-MAD began 36 scans and 80 guesses with the bonds half made, and refined the lowest. Another learned potential climbed from 32 copies of the lowest tops. DFT tried 1 of the lowest paths, and a lower one may exist. Moves between sites and conformers are taken to be faster than the step. One calculator jumped between all these structures, which is the likely cause of any warning on its trajectory's energy.", "known_errors": ["Against 15 barriers of small molecules on Ru, Rh, Ir and NiAl, derived from measurements (three are those of functionals that match molecular beams, one of them RPBE), the mean absolute error was 0.41 eV (46% of the mean size) in rev-vdW-DF2, 0.50 (55%) in r²SCAN+rVV10, 0.35 (39%) in optB88-vdW and 0.16 (18%) in RPBE. On average rev-vdW-DF2 put the 7 from the gas 0.56 eV (77%) too low, the 5 splittings on the surface 0.29 eV (31%) too low and the 3 recombinations 0.28 eV (22%) too high. In rev-vdW-DF2, 29 differences between them of over 0.2 eV (0.87 on average) were 58% off, and 86% had the right sign. So rev-vdW-DF2 missed our pass mark (0.2 eV and 25%, with differences under 50% off and 85% right in sign). RPBE met it. Trends between faces are barely tested. No measured case had a halogen, a precursor or a large ligand, or was on Mo or a silicide.", "In all 26 whole reactions that were checked against tabulated enthalpies (of metal halides, carbonyls and RuO₄), all four methods put the way from the gaseous precursor to the film too far uphill, by a mean 1.6 to 1.9 eV a molecule (47% to 57% of the mean size). Their spread doesn't show this error, and how it's shared among the steps is unknown.", "A random 162 steps were searched again on PET-MAD alone, about three times as hard and from another seed. In rev-vdW-DF2 its top was over 0.1 eV lower (about 14% of a typical barrier) in 24, and that much higher in 11. Only 10 of the lower ones were converged saddles that lead to the products, and those were at most 0.5 eV lower.", "As a test of the program alone, VASP made r²SCAN+rVV10 single points on the same structures for 1099 steps of smaller fragments without spin. Its barriers differed from our DFT code's by a mean 0.004 eV (0.6% of their mean size), and by at most 0.03."], "outcome": "On the lowest proposed path DFT couldn't converge this step's saddle, so the barrier is only an estimate, which may be too high or too low. The top is no stationary point: DFT relaxed it with its reacting coordinates held where PET-MAD's path was highest, and with springs on any other bond within the adsorbate that was about to part. Its distances from the slab were held too, as a first relaxation slid away from that point or was otherwise unsound. ", "reaction_energy_eV": {"rev-vdW-DF2": -0.37, "r²SCAN+rVV10": -0.57, "optB88-vdW": -0.28, "RPBE": 0.97, "range": "1.54 eV, 281% of their mean size (0.29 eV without RPBE)", "signs": "differ, but only by RPBE's"}, "in_rev-vdW-DF2": {"apart": {"CoH(PF3)4*": "no bond to the slab", "H*": "H to 2 Co", "Co(PF3)4*": "Co to 1 Al and 2 Co; F to 1 Co (×2); P to 1 Co (×2)", "H2*": "no bond to the slab"}, "at_the_top": {"bonds_to_the_slab_Å": {"H18–Co(s)": [1.56], "H19–Co(s)": [1.53]}, "own_bonds_Å": {"Co1–P3": 2.05, "F2–P3": 1.6, "P3–F4": 1.62, "P3–F5": 1.58, "Co1–P7": 2.06, "F6–P7": 1.58, "P7–F8": 1.58, "P7–F9": 1.58, "Co1–P11": 2.06, "F10–P11": 1.6, "P11–F12": 1.61, "P11–F13": 1.59, "Co1–P15": 2.05, "F14–P15": 1.61, "P15–F16": 1.59, "P15–F17": 1.6}, "bader_charge_e": -0.86, "bader_charges_e": {"Co1": -0.07, "F2": -0.8, "P3": 2.21, "F4": -0.84, "F5": -0.79, "F6": -0.79, "P7": 2.38, "F8": -0.79, "F9": -0.79, "F10": -0.82, "P11": 2.22, "F12": -0.83, "F13": -0.79, "F14": -0.83, "P15": 2.2, "F16": -0.79, "F17": -0.82}, "work_function_eV": {"clean": 5.01, "with_it": 5.83}, "d_band_centre_of_the_bonded_atoms_when_clean_eV": -0.72, "largest_move_of_a_slab_atom_Å": 0.13, "wavenumbers_cm-1": "14i 8 14 22 29 32 37 39 48 51 53 57 69 75 80 167 174 177 205 210 212 216 220 220 282 319 326 333 344 349 353 361 364 374 384 389 397 490 496 500 503 509 673 685 709 724 740 766 779 791 793 802 831 838 858 1809 1965", "structure_Å": "Co1 0.00 0.00 3.95; F2 3.15 0.37 3.65; P3 1.94 -0.66 3.79; F4 2.47 -1.68 2.65; F5 2.56 -1.49 4.98; F6 -1.49 0.58 6.66; P7 -0.14 0.11 6.00; F8 0.07 -1.19 6.87; F9 0.83 1.06 6.82; F10 -2.95 -0.80 3.10; P11 -1.53 -1.33 3.61; F12 -1.46 -2.62 2.64; F13 -2.11 -2.15 4.84; F14 0.47 2.92 2.63; P15 -0.49 1.94 3.50; F16 -0.69 2.99 4.67; F17 -1.85 2.31 2.74; H18 1.60 0.69 1.36; H19 2.52 1.12 1.41; Co(s) 2.20 0.87 -0.07"}}, "notes": ["CoH(PF3)4* is taken as it lands from the gas, with no full bond from its Co to the slab. A form with one may be much lower, and may be the one in which it lands on another face.", "Whatever has over nine atoms other than H is in a wider cell than the rest. Each energy is taken against its own cell's clean slab."], "run_times": ["a search for a fragment's poses with the learned potential PET-MAD (130 atoms): 1,207 s on 16 vCPUs (AMD EPYC).", "a search for a step's saddles with the learned potential PET-MAD (131 atoms): 5,003 s on 16 vCPUs (Intel Xeon).", "rev-vdW-DF2 search for a saddle and its ends in our DFT code, with the learned potential PET-MAD choosing the steps, 2 runs (131 atoms): 1,197 to 7,532 s each on 16 vCPUs (Intel Xeon).", "rev-vdW-DF2 relaxation of a slab in our DFT code (112 atoms): 90 s on 16 vCPUs (AMD EPYC).", "rev-vdW-DF2 single point on a slab in our DFT code, with a search for lower electronic states, 3 runs (112 to 131 atoms): 52 to 2,416 s each on 16 vCPUs (AMD EPYC, Intel Xeon).", "r²SCAN+rVV10 single point on a slab in our DFT code, with a search for lower electronic states, 2 runs (112 to 131 atoms): 224 to 429 s each on 16 vCPUs (AMD EPYC, Intel Xeon).", "optB88-vdW single point on a slab in our DFT code, with a search for lower electronic states, 2 runs (112 to 131 atoms): 51 to 60 s each on 16 vCPUs (AMD EPYC).", "RPBE single point on a slab in our DFT code, with a search for lower electronic states, 2 runs (112 to 131 atoms): 48 to 72 s each on 16 vCPUs (AMD EPYC, Intel Xeon).", "searches for saddles and their ends with a learned potential, and not DFT (131 atoms): 30 s on one shared H100.", "rev-vdW-DF2 relaxation of a held top in our DFT code, with the learned potential PET-MAD choosing the steps (131 atoms): 143 s on 16 vCPUs (AMD EPYC).", "rev-vdW-DF2 force constants of an adsorbate by finite differences in our DFT code, 4 runs (131 atoms): 585 to 867 s each on 16 vCPUs (AMD EPYC)."]}